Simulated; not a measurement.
{"formula": "Sc2Pt3Cu2", "space_group": "C2/m", "property": "Bader charges", "method": {"name": "r²SCAN, with Bader's analysis of the density", "program": "our DFT code", "known_error": "In our tests on over 100 crystals, our DFT code's and VASP's mean charges of an element differed by 0.01 e in the median, and by about 0.3 e at most, in perchlorates, where our DFT code's match a calculation with all the electrons."}, "notes": ["A Bader charge is not an oxidation state: in a salt it's usually smaller, and in an alloy it also counts how the atoms share the space.", "Our own script averages the atoms' charges, and gives any maximum of the density on a bond between two like atoms of a non-metal or metalloid to those atoms.", "Electrons between the atoms, as in an electride, count as an atom's unless the density has a maximum there.", "The values leave out spin–orbit coupling."], "structure": {"cell": {"a": 7.84, "b": 4.521, "c": 7.281, "beta": 120.29}, "sites": [["Sc", "4i", 0.2539, 0, 0.8271], ["Pt", "2a", 0, 0, 0], ["Pt", "4i", 0.4585, 0, 0.2772], ["Cu", "4i", 0.1893, 0, 0.406]], "relaxed_in": "r²SCAN", "starting_structure": "a calculated one from the Alexandria database"}, "values": {"mean_charges_e": {"Sc": 1.69, "Pt": -1.14, "Cu": 0.01}, "mean_basin_volumes_Å3": {"Sc": 9.8, "Pt": 21.8, "Cu": 13.2}}, "ground_state": {"method": "r²SCAN", "program": "our DFT code", "energy_above_hull_meV_per_atom": 106, "magnetic_order": "none"}, "run_times": {"this_property": ["Our DFT code, r²SCAN single point with Bader charges (7 atoms, 847 k-points): 9 s on 16 vCPUs (AMD EPYC)."]}}